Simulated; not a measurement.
{"formula": "Ba2GeSi", "space_group": "Amm2", "property": "orbital make-up of the electronic states", "method": {"name": "r²SCAN, with Löwdin's projections of the states", "program": "our DFT code", "known_error": "In our tests on 61 crystals, our DFT code and VASP agreed within 0.05 eV on a centre and 1 point on a share nine times in ten, but another choice of orbitals often changes a share by 10 to 60% of itself, and typically moves a centre by 0.1 eV, or by 0.3 for an early metal's d and 0.7 for a metal's p."}, "notes": ["Our DFT code projects the states on free atoms' orbitals, made orthogonal by Löwdin's method, and our own script averages over energy, so counts and shares are approximate.", "A shell's centre is the mean energy of the middle 80% of its filled states, over all its element's atoms, and its marks are the means around their 10% and 90% points. Its count includes its share of the bonds, so a formally empty shell has one too.", "Energies are from the Fermi level, and states are counted down to −17 eV. A shell may have gaps between its marks, so its centre is a mean and needn't be a level. Weight in a distant band can pull a mark far out, and the centre too.", "Densities of states are of both spins, and are converged to about 5%, except beside narrow peaks and in dips. Those at the Fermi level are averaged over about 0.1 eV, so beside a steep edge they take in its tail.", "The rest of the states lies in shells that aren't named, such as most elements' outer s, or in no orbital, as between the atoms. Most metals' empty p shells aren't projected on, so their neighbours' counts and shares take in part of that weight.", "The empty d shell of Ba is projected on for the shares, and not for the counts.", "The d shell of Ba is wide enough to take in part of the neighbours' states, so its weight at the Fermi level can be too high.", "These states are calculated without spin–orbit coupling, which would split Ba 5p."], "values": {"filled_shells": {"Ba 5p": {"electrons_per_atom": 6.0, "centre_eV": -14.06, "lower_mark_eV": -14.5, "upper_mark_eV": -13.5}, "Ge 4s": {"electrons_per_atom": 1.6, "centre_eV": -8.08, "lower_mark_eV": -9.8, "upper_mark_eV": -4.5}, "Ge 4p": {"electrons_per_atom": 3.6, "centre_eV": -2.05, "lower_mark_eV": -6.5, "upper_mark_eV": -0.7}, "Si 3p": {"electrons_per_atom": 3.6, "centre_eV": -2.12, "lower_mark_eV": -6.6, "upper_mark_eV": -0.7}}, "states_at_the_fermi_level_per_eV_per_atom": 0.35, "mean_states_per_eV_per_atom_in_ranges_from_the_fermi_level": {"−1.5 to 0 eV": 0.57, "−0.3 to 0 eV": 0.33, "0 to 0.3 eV": 0.42, "0 to 1.5 eV": 0.6}, "shares_at_the_fermi_level_percent": {"Ba 5d": 64, "Si 3p": 13, "Ge 4p": 11, "Ge 4s": 1, "the rest": 10}, "states_at_the_fermi_level_per_eV_per_atom_of_its_element": {"Ba 5d": 0.46, "Ge 4s": 0.02, "Ge 4p": 0.16, "Si 3p": 0.19}}, "structure": {"cell": {"a": 7.196, "b": 5.107, "c": 14.099}, "sites": [["Ba", "2a", 0, 0, 0], ["Ba", "2a", 0, 0, 0.2755], ["Ba", "2b", 0.5, 0, 0.1036], ["Ba", "2b", 0.5, 0, 0.8263], ["Ge", "4c", 0.3194, 0, 0.4671], ["Si", "4c", 0.1705, 0, 0.6349]], "relaxed_in": "r²SCAN", "starting_structure": "a calculated one from the Alexandria database"}, "ground_state": {"method": "r²SCAN", "program": "our DFT code", "energy_above_hull_meV_per_atom": 17, "magnetic_order": "none"}, "notes_on_the_results": {"notes": ["Within 1.5 eV of the Fermi level the density of states, per eV and atom and averaged over about 0.1 eV, is highest (0.84) at the lower end of that range. Within 1.5 eV of the Fermi level it is lowest (0.32) at −0.10 eV.", "The remaining notes are on the crystal's structure and ground state.", "Another structure of this formula, one from OQMD in space group Amm2 too but with its atoms arranged differently, lies 10 meV per atom below the crystal."]}, "run_times": {"this_property": ["Our DFT code, r²SCAN single point with density of states, 2 runs (8 atoms, 320 k-points, 1,764-point k-mesh for the density of states): 43 to 74 s each on 16 vCPUs.", "Of these, the runs added for the analysis of the shells (methods run: r²SCAN) used 11 vCPU-minutes.", "Of these, the runs added for the analysis of the Fermi level (methods run: r²SCAN) used 20 vCPU-minutes.", "A calculation may also rest on runs that weren't added for it."]}}